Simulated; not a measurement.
{"material": "amorphous Ni₈₃B₁₇", "nominal_atomic_percent": {"B": 17.0, "Ni": 83.0}, "how_its_cells_were_made": "The learned potential PET-MAD-S 1.6 cooled 6 melts of about 100 atoms (starting temperature 2400 to 2600 K) at 65 to 71 K/ps, with its pressure corrected to DFT's, to 45% of their starting temperature, and then to 300 K in a few ps. VASP, in r²SCAN at one k-point, with collinear spin from a ferromagnetic start, then relaxed each glass's atoms and volume at 0 K. So fast a quench leaves more disorder than a real glass has, and the composition may really crystallise or unmix.", "cell": "Number 6 of 6. One cell's values scatter about the glass's.", "atoms_in_the_cell": {"B": 16, "Ni": 81}, "structure": {"method": "A learned potential's quench, relaxed in r²SCAN by VASP.", "cubic_cell_side_angstrom": 9.851, "positions_angstrom": {"B": [[9.46, 8.65, 9.12], [2.66, 9.1, 3.06], [5.92, 7.8, 4.71], [3.83, 6.94, 7.13], [4.92, 3.23, 1.94], [3.33, 6.4, 3.9], [8.92, 5.5, 4.26], [9.6, 8.48, 5.03], [8.41, 5.06, 8.56], [9.15, 2.44, 4.97], [8.52, 2.27, 0.9], [5.99, 8.14, 8.99], [1.97, 1.37, 0.61], [4.52, 4.18, 8.96], [8.83, 8.7, 2.02], [6.73, 2.11, 8.18]], "Ni": [[6.59, 4.19, 8.44], [0.56, 2.94, 0.89], [0.4, 4.14, 4.75], [5.41, 2.31, 5.18], [7.03, 3.16, 2.05], [1.49, 4.72, 6.69], [8.35, 4.41, 0.56], [1.31, 6.13, 3.49], [9.22, 0.56, 8.04], [3.78, 1.37, 1.6], [3.17, 3.4, 0.7], [7.52, 1.39, 4.34], [2.27, 6.74, 5.63], [3.05, 7.21, 2.01], [5.64, 9.78, 0.81], [6.12, 4.4, 6.05], [4.58, 9.06, 2.63], [5.57, 4.37, 3.63], [7.65, 0.72, 2.0], [7.27, 6.4, 9.56], [1.23, 1.86, 4.63], [5.22, 6.25, 8.42], [9.73, 6.55, 5.7], [3.46, 0.73, 4.22], [5.34, 7.35, 0.9], [2.9, 4.63, 4.7], [1.55, 9.18, 4.78], [0.56, 4.6, 8.88], [1.77, 0.85, 6.77], [1.41, 5.28, 1.15], [9.35, 9.83, 3.5], [4.78, 6.23, 5.45], [2.75, 9.29, 0.93], [5.73, 9.72, 4.73], [4.21, 0.61, 6.47], [1.6, 0.95, 2.52], [8.66, 2.87, 8.66], [3.72, 2.84, 3.51], [0.3, 2.69, 6.72], [9.39, 4.74, 2.54], [1.51, 9.42, 8.82], [6.93, 8.42, 2.92], [9.25, 0.55, 5.77], [5.63, 1.47, 2.93], [9.24, 6.8, 1.12], [0.97, 8.32, 2.35], [5.18, 6.72, 3.15], [1.65, 3.53, 2.84], [9.28, 2.34, 2.9], [1.4, 7.44, 0.15], [3.88, 8.21, 8.98], [7.72, 8.52, 7.97], [5.51, 0.25, 8.42], [9.44, 6.75, 8.35], [3.04, 2.69, 6.01], [8.79, 4.65, 6.71], [3.36, 5.73, 9.77], [7.69, 8.56, 0.48], [5.48, 2.41, 0.1], [5.5, 4.81, 0.82], [7.82, 3.85, 4.3], [3.81, 8.25, 4.7], [7.53, 0.98, 9.54], [2.68, 3.43, 8.28], [1.08, 1.91, 8.8], [7.71, 8.38, 5.54], [6.89, 0.54, 6.66], [3.58, 4.98, 2.41], [7.09, 6.15, 4.68], [7.25, 5.87, 2.21], [2.01, 6.58, 7.97], [8.99, 7.33, 3.52], [5.43, 8.21, 6.83], [4.94, 2.65, 7.55], [9.77, 0.33, 0.75], [0.39, 8.5, 6.94], [7.66, 2.63, 6.46], [3.37, 1.12, 8.93], [2.84, 8.66, 6.91], [3.88, 4.89, 7.06], [7.23, 6.37, 7.08]]}}, "density": {"method": "The volume that VASP's r²SCAN gave after the learned potential's quench.", "known_error": "Against 31 measured amorphous metals it was 3% high on average, and its root-mean-square error in a change was 9%.", "g_per_cm3": 8.56}}